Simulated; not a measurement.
{"formula": "Co2Pd", "space_group": "I4/mmm", "property": "band gap", "method": {"name": "HSE06, without phonons or spin–orbit coupling", "program": "dft", "known_error": "In our tests HSE06 closed several narrow gaps, of up to 0.3 eV, and an optical one of 0.75 eV. A zero can also be false where the real crystal has a lower symmetry."}, "notes": ["The remaining notes are on the crystal's structure and ground state.", "r²SCAN puts the magnetic metals Cr, Fe and Co too low in energy beside many of their compounds, so one that has been made can seem unstable, most of all where that element is among its competing phases.", "r²SCAN can give a metal moments that are too large, or that the real one lacks, and can choose the wrong order."], "caution": "The crystal's structure or ground state is in some doubt; see the notes after the results.", "values": {"band_gap_eV": 0.0}, "structure": {"cell": {"a": 2.926, "c": 8.814}, "sites": [["Co", "4e", 0, 0, 0.3153], ["Pd", "2a", 0, 0, 0]], "relaxed_in": "r²SCAN", "starting_structure": "a calculated one from the Alexandria database"}, "ground_state": {"method": "r²SCAN", "program": "dft", "energy_above_hull_meV_per_atom": 54, "band_gap_eV": 0.0, "magnetic_order": "ferromagnetic"}, "notes_on_the_results": {"notes": ["Neither spin has a gap at the Fermi level in HSE06.", "The remaining notes are on the crystal's structure and ground state.", "The crystal's relaxation moved far from the starting structure.", "The crystal's relaxation began in space group Immm with 3 atoms in the primitive cell, and ended within 0.03 Å of the higher symmetry of space group I4/mmm."]}, "run_times": {"this_property": ["HSE06 single point with band energies (3 atoms, 486 k-points, bands at 10 k-points, spin-polarised): 2.9 min on 16 vCPUs (AMD EPYC).", "HSE06 single point (3 atoms, 486 k-points, spin-polarised): 52 s on 16 vCPUs (AMD EPYC).", "Together these used 59 vCPU-minutes."]}}